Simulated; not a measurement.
{"formula": "ZnMo2O7", "space_group": "P2_1", "property": "point defect", "of": {"defect": "Co on Zn's site"}, "method": {"name": "HSE06 supercell at one k-point, with the atoms held where r²SCAN left them after a search in PBEsol, and corrected for its size", "program": "VASP 6.6.1, with our DFT code for the band gap and the permittivities, and pydefect 0.10.1 for the correction", "known_error": "Twelve levels of V to Ni in five semiconductors, none an oxide or halide, lay 0.2 eV too near the valence band on average and up to 0.75."}, "notes": ["Charges from +3 to −1 were calculated, in a supercell of 60 atoms whose images lie 9.8 Å apart. There, at one mean-value k-point, away from Γ, VASP relaxed 28 defect structures with PBEsol, and then, with r²SCAN, the best at each charge that the defect held. A relaxation stops, often at its first step in the second functional, once it is predicted to gain under 4 meV more in the first or 8 meV in the second, and that gain is counted. One that runs out of steps may have up to 50 meV left. The size correction (after Kumagai and Oba) uses a static permittivity of 6.3 to 8.3 by axis.", "VASP then ran HSE06 on five of the defect's structures and on the perfect cell, with the atoms held. Those are the states that were stable in r²SCAN or might become so, with any other spin that lay lowest in PBEsol but that neither of the two could hold, and the hybrid hasn't tested any other charge. The valence-band top is the perfect cell's highest level, moved by r²SCAN's step from its k-point to the true top, and the gap of 4.9 eV is HSE06's by our DFT code.", "Where Co has a partly filled d or f shell, its levels are less sure, since its structures and spins come from semilocal functionals, and a hybrid too can misplace such a shell.", "Only the nearest neighbours are listed, so longer bonds may be left out.", "The remaining notes are on the crystal's structure and ground state.", "In a wide-gap oxide of Ti, V, Nb, Ta, Mo or W, the gap in r²SCAN is typically 0 to 15% below the measured edge of absorption, by our tests."], "caution": "Some of these results are doubtful; see the notes after them.", "values": {"host_band_gap_eV": 4.85, "stable_charges": [1, 0, -1], "transition_levels": [{"charges": "+1/0", "above_valence_band_eV": 1.52, "below_conduction_band_eV": 3.34}, {"charges": "0/-1", "above_valence_band_eV": 4.81, "below_conduction_band_eV": 0.04}]}, "structure": {"cell": {"a": 5.303, "b": 8.843, "c": 7.757, "beta": 84.76}, "sites": [["Zn", "2a", 0.148, 0, 0.3988], ["Mo", "2a", 0.3249, 0.4749, 0.8893], ["Mo", "2a", 0.3853, 0.6155, 0.3385], ["O", "2a", 0.0248, 0.5058, 0.8195], ["O", "2a", 0.1965, 0.4894, 0.4658], ["O", "2a", 0.2543, 0.7882, 0.409], ["O", "2a", 0.3099, 0.0889, 0.5983], ["O", "2a", 0.4023, 0.2853, 0.8654], ["O", "2a", 0.3266, 0.5333, 0.1191], ["O", "2a", 0.4558, 0.0772, 0.244]], "relaxed_in": "r²SCAN", "starting_structure": "a calculated one from the Alexandria database"}, "ground_state": {"method": "r²SCAN", "program": "our DFT code", "energy_above_hull_meV_per_atom": 52, "magnetic_order": "none"}, "notes_on_the_results": {"notes": ["As the Fermi level rises through the gap, the defect's charge goes from +1 to 0, then −1. (+1/0) lies 1.52 eV above the valence-band top and 3.34 eV below the conduction-band bottom. (0/−1) lies 4.81 eV above the valence-band top and 0.04 eV below the conduction-band bottom.", "Counting from the valence-band top, the study from r²SCAN's energies, in the same gap, has (+3/+2) at 0.05 eV; (+2/+1) at 0.68 eV; (+1/0) at 1.89 eV; (0/−1) at 4.16 eV.", "At a charge of +1, with four unpaired electrons and 80% of the atoms' spin on one Co, it has 5 O at 1.77 to 1.99 Å, where Zn had 5 O at 1.96 to 2.05 Å. At a charge of 0, with three unpaired electrons and 92% of the atoms' spin on one Co, it has 5 O at 1.91 to 2.04 Å, where Zn had 5 O at 1.96 to 2.05 Å. At a charge of −1, with two unpaired electrons and 76% of the atoms' spin on one Co, it has 5 O at 1.92 to 1.99 Å, where Zn had 5 O at 1.96 to 2.05 Å.", "At a charge of −1, HSE06 leaves a force of 1.0 eV/Å, net of any in the perfect cell, on an atom, so that state might gain up to some tenths of an eV by relaxing.", "In r²SCAN another spin lay about as low at a charge of +2 and +1. The hybrid may not have been run with that spin, so such a charge may be more stable than it seems here.", "The level (0/−1) lies so near the conduction-band bottom that the charge −1 may not be stable. In the study in r²SCAN, the last electron at a charge of −1 is bound hardly more deeply, if at all, than one that traps itself in the perfect crystal, which gains 0.72 eV with its self-interaction avoided. So it may belong or pass to the host, and that charge may not be stable. In such a compound of Mo, HSE06's gap may be too wide as well as too narrow, and the levels' depths err with it.", "The remaining notes are on the crystal's structure and ground state.", "The crystal's relaxation moved far from the starting structure."]}, "run_times": {"this_property": ["Our DFT code, r²SCAN single point (20 atoms, 36 k-points): 18 s on 4 vCPUs (AMD EPYC).", "Our DFT code, HSE06 single point with band energies (20 atoms, 20 k-points, bands at 4 k-points): 2.8 min on 16 vCPUs (Intel Xeon).", "Our DFT code, r²SCAN single point with band energies (20 atoms, 60 k-points, bands at 4 k-points): 26 s on 4 vCPUs (AMD EPYC).", "Our DFT code, r²SCAN DFPT Γ-point phonons, permittivity and Born charges with their ground state (20 atoms, 36 k-points, further k-points of its own for the field's response): 78 s on 16 vCPUs (AMD EPYC).", "pydefect, finite-size charge corrections, 33 runs: 2 to 3 s each on 4 vCPUs, summing to 84 s.", "Its runs, timed or not, include those on the perfect crystal, and the semilocal search for the defect's structures."]}}